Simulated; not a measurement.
{"formula": "LiCrMo2O8", "space_group": "P-1", "property": "orbital make-up of the electronic states", "method": {"name": "r²SCAN+U (U = 1 eV on Cr and 2.7 eV on Mo), with Löwdin's projections of the states", "program": "our DFT code", "known_error": "In our tests on eleven compounds of Cr to Ni, VASP's U, which acts on other orbitals than our DFT code's, gave the d states 1 to 9 points more of the valence edge, in one made the lowest empty state another band's, and moved the d states' centre up by up to 0.4 eV and the anion's p down by up to 0.6 in the five where those were compared, while another choice of orbitals often changes a share by 10 to 60% of itself."}, "notes": ["Our DFT code projects the states on free atoms' orbitals, made orthogonal by Löwdin's method, and our own script averages over energy, so counts and shares are approximate.", "A shell's centre is the mean energy of the middle 80% of its filled states, over all its element's atoms, and its marks are the means around their 10% and 90% points. Its count includes its share of the bonds, so a formally empty shell has one too.", "What a shell has below the lowest energy that is counted, as in the 2s bands of N, O and F, is left out, so its count can be short.", "Energies are from the valence-band top, and states are counted down to −12 eV. A shell may have gaps between its marks, so its centre is a mean and needn't be a level. Weight in a distant band can pull a mark far out, and the centre too.", "The U lowers the filled states of the shell that it acts on and raises the empty ones, so these figures depend on its size.", "The shares of the highest filled and the lowest empty state are means over any states that are degenerate with them. Those within 0.3 eV can differ, since a flatter band nearby can outweigh that state.", "The rest of the states lies in shells that aren't named, such as most elements' outer s, or in no orbital, as between the atoms. Most metals' empty p shells aren't projected on, so their neighbours' counts and shares take in part of that weight.", "The remaining notes are on the crystal's structure and ground state.", "In our tests on oxides, the gap in r²SCAN with a U missed measured ones by 0.5 eV on average, and was about as often too wide as too narrow.", "r²SCAN+U can choose the wrong magnetic order, or give one to a crystal that really has none."], "structure": {"cell": {"a": 6.704, "b": 7.147, "c": 7.251, "alpha": 91.08, "beta": 110.11, "gamma": 105.51}, "sites": [["Li", "2i", 0.2268, 0.0495, 0.2443], ["Cr", "2i", 0.4088, 0.6006, 0.8231], ["Mo", "2i", 0.176, 0.5313, 0.2815], ["Mo", "2i", 0.3315, 0.0747, 0.7834], ["O", "2i", 0.0936, 0.9821, 0.8327], ["O", "2i", 0.1167, 0.5529, 0.8502], ["O", "2i", 0.2402, 0.5346, 0.5389], ["O", "2i", 0.2493, 0.0755, 0.5329], ["O", "2i", 0.282, 0.7714, 0.2427], ["O", "2i", 0.3087, 0.3657, 0.2194], ["O", "2i", 0.4234, 0.3393, 0.8887], ["O", "2i", 0.4802, 0.8863, 0.8405]], "relaxed_in": "r²SCAN+U (U = 1 eV on Cr and 2.7 eV on Mo)", "starting_structure": "a calculated one from the Materials Project"}, "values": {"filled_shells": {"Cr 3d": {"electrons_per_atom": 4.0, "centre_eV": -2.22, "lower_mark_eV": -5.4, "upper_mark_eV": -0.1}, "Mo 4d": {"electrons_per_atom": 3.4, "centre_eV": -4.64, "lower_mark_eV": -5.7, "upper_mark_eV": -3.0}, "O 2p": {"electrons_per_atom": 4.8, "centre_eV": -3.12, "lower_mark_eV": -5.4, "upper_mark_eV": -1.3}}, "shares_within_0.3_eV_of_the_valence_band_top_percent": {"Cr 3d": 53, "O 2p": 40, "Mo 4d": 3, "the rest": 4}, "shares_within_0.3_eV_of_the_conduction_band_bottom_percent": {"Mo 4d": 40, "Cr 3d": 29, "O 2p": 22, "the rest": 8}, "shares_of_the_highest_filled_state_percent": {"Cr 3d": 51, "O 2p": 44, "Mo 4d": 2, "the rest": 4}, "shares_of_the_lowest_empty_state_percent": {"Mo 4d": 42, "Cr 3d": 29, "O 2p": 20, "the rest": 9}}, "ground_state": {"method": "r²SCAN+U", "program": "our DFT code", "energy_above_hull_meV_per_atom": 0, "magnetic_order": "antiferromagnetic"}, "run_times": {"this_property": ["Our DFT code, r²SCAN+U single point with density of states (48 atoms, 36 k-points, 336-point k-mesh for the density of states, spin-polarised): 8.8 min on 16 vCPUs (AMD EPYC)."]}}